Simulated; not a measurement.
{"formula": "Sr2MgIr3Ga4", "space_group": "P-4m2", "property": "electric field gradients and quadrupole couplings", "method": {"name": "r²SCAN", "program": "dft", "known_error": "In our tests on 74 crystals, 83 quadrupole couplings of various elements lay typically 10% from the measured ones, and within 25% four times in five, though small ones can be far off."}, "notes": ["Spin–orbit coupling is left out, which can move the gradients at and beside Ir. In our tests it moved some heavy elements' by next to nothing, and Bi's in Bi₂Se₃ by over half."], "caution": "Some of these results are doubtful; see the notes after them.", "values": {"sites": null}, "structure": {"cell": {"a": 4.293, "c": 10.73}, "sites": [["Sr", "2g", 0, 0.5, 0.2602], ["Mg", "1a", 0, 0, 0], ["Ir", "1b", 0.5, 0.5, 0], ["Ir", "2g", 0, 0.5, 0.6252], ["Ga", "1c", 0.5, 0.5, 0.5], ["Ga", "1d", 0, 0, 0.5], ["Ga", "2g", 0, 0.5, 0.8603]], "relaxed_in": "r²SCAN", "starting_structure": "a calculated one from the Alexandria database"}, "ground_state": {"method": "r²SCAN", "program": "dft", "energy_above_hull_meV_per_atom": 82, "magnetic_order": "none"}, "notes_on_the_results": {"notes": ["The gradients are for atoms at rest. Vzz is the tensor's principal value of largest size, in 10²¹ V/m², and η its asymmetry. C_Q is the size of eQVzz/h, for ¹⁹¹Ir, which has spin 3/2 and Q = +816 mb (Stone, IAEA, INDC(NDS)-0833, 2021). A site's number counts its element's sites in the structure's order. None is given as a value, since a gradient at Ir didn't settle.", "The gradient at Ir1 didn't settle, since its Vzz of about −0.23 changes by 0.19 on a coarser mesh of k-points.", "At Ir2, Vzz = −11.0 along c (towards a neighbouring Ga) and η = 0.21, so ¹⁹¹Ir has C_Q = 218 MHz and its NQR line at 110 MHz.", "By Löwdin's projections, Ir2's d orbitals hold 8.20 electrons, and dxy + dx²−y² − (dxz + dyz)/2 − dz² is +0.06, with z along the axis of Vzz. These counts move charge from anions to cations, so they compare only between sites with like neighbours, and to about 0.03 electron. A positive imbalance makes Vzz more positive, but uneven p orbitals, which aren't counted, often outweigh it.", "Vzz at other sites: Sr +3.23, Mg +1.38, Ga1 −1.62, Ga2 −0.35, Ga3 +6.03.", "At another element's site that isn't called unsure, a coarser mesh of k-points may change the gradient by up to a quarter, or by 0.04 × 10²¹ V/m² where it is small."]}, "run_times": {"this_property": ["r²SCAN single point with electric field gradients, 2 runs (10 atoms, 800 eV cutoff): 47 s (968 k-points) and 1.8 min (1,960 k-points) on 16 vCPUs (AMD EPYC).", "r²SCAN single point (10 atoms, 432 k-points): 57 s on 4 vCPUs (Intel Xeon).", "Together these used 45 vCPU-minutes."]}}